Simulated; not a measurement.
{"formula": "Ca2Pd2ZnAl", "space_group": "Ibam", "property": "relaxed structure and formation energy", "method": {"name": "r²SCAN", "program": "dft", "known_error": "On alloys and other crystals with few anions or none in our tests, it missed measured formation enthalpies by 0.05 eV per atom and volumes by 1.5% on average. Its competing phases and elements may have used any of our builds. Put on one zero, their energies agreed within 0.13 meV per atom in nine of ten, but about one magnetic run in fifty ended in another state."}, "notes": ["A learned potential took the relaxation's first steps, and DFT finished it. No distortion of lower symmetry was looked for, except any that an order of spins or orbitals brings, so the crystal may be unstable against one.", "The hull is built from a list of measured and predicted phases of these elements, in the same method. Most of those were relaxed by a learned potential and then loosely by DFT, which in a few left the potential's cell as it was.", "In our tests the cohesive energies of 22 transition metals missed by 0.4 eV per atom on average, and a compound carries its elements' errors in proportion.", "The states at the Fermi level are averaged over about 0.1 eV.", "Our list of phases has no other structure of this formula, so none was compared."], "values": {"formation_energy_eV_per_atom": -0.649, "energy_above_hull_meV_per_atom": 55, "cohesive_energy_eV_per_atom": 3.55, "band_gap_eV": 0.0, "states_at_fermi_level_per_eV_per_atom": 0.51, "unenhanced_sommerfeld_coefficient_mJ_per_K2_per_mol_of_atoms": 1.19, "density_g_per_cm3": 5.04, "volume_Å3_per_atom": 21.14, "magnetic_order": "none", "dimensions_of_bonding": 3, "is_polar": false, "nearest_neighbours_Å": {"Pd–Al": 2.52, "Pd–Zn": 2.6, "Ca–Pd": 3.11}, "neighbours": {"Ca": "5 Pd (1 at 3.11, 3 at 3.16 and 1 at 3.24 Å), 2 Zn at 3.21 Å, 2 Al at 3.25 Å and 4 Ca (2 at 3.72 and 2 at 3.74 Å)", "Pd": "2 Al at 2.52 Å, 2 Zn at 2.60 Å and 5 Ca (1 at 3.11, 3 at 3.16 and 1 at 3.24 Å)", "Zn": "4 Pd at 2.60 Å, 2 Al at 2.97 Å, 2 Zn at 2.99 Å and 4 Ca at 3.21 Å [distorted cuboctahedron]", "Al": "4 Pd at 2.52 Å, 2 Zn at 2.97 Å, 2 Al at 2.99 Å and 4 Ca at 3.25 Å [distorted cuboctahedron]"}, "lowest_mixture_of_other_formulas": [{"formula": "Ca2Pd2Al", "space_group": "C2/c", "share_of_atoms": 0.417, "formation_energy_eV_per_atom": -0.787, "structure_is_from": "the Materials Project"}, {"formula": "CaPdZn", "space_group": "Pnma", "share_of_atoms": 0.333, "formation_energy_eV_per_atom": -0.642, "structure_is_from": "the Materials Project"}, {"formula": "CaPd2Al3", "space_group": "P6/mmm", "share_of_atoms": 0.167, "formation_energy_eV_per_atom": -0.808}, {"formula": "CaZn2", "space_group": "Imma", "share_of_atoms": 0.083, "formation_energy_eV_per_atom": -0.318, "structure_is_from": "the Materials Project"}], "energy_above_that_mixture_meV_per_atom": 55}, "structure": {"cell": {"a": 5.941, "b": 14.279, "c": 5.982}, "sites": [["Ca", "8j", 0.2424, 0.1714, 0], ["Pd", "8j", 0.2381, 0.3985, 0], ["Zn", "4a", 0, 0, 0.25], ["Al", "4b", 0.5, 0, 0.25]], "relaxed_in": "r²SCAN", "before_relaxation": {"source": "a calculated one from the Alexandria database", "space_group": "Ibam", "cell": {"a": 5.978, "b": 14.297, "c": 6.029}, "sites": [["Ca", "8j", 0.2397, 0.1714, 0], ["Pd", "8j", 0.2345, 0.3959, 0], ["Zn", "4a", 0, 0, 0.25], ["Al", "4b", 0.5, 0, 0.25]]}}, "notes_on_the_results": {"notes": ["The formation energy is relative to fcc Ca, fcc Pd (ferromagnetic in r²SCAN, unlike the real metal; the moments lower that metal by about 10 meV per Pd atom), hcp Zn and fcc Al.", "No lower state came from starting with parallel or opposed spins. The first, coarse run had moments, which died in the relaxation."]}, "run_times": {"relaxation_and_ground_state": ["The learned potential PET-MAD, first guess at the structure, which DFT may not use (12 atoms): 12 s on 4 vCPUs (AMD EPYC).", "r²SCAN single point, 8 runs (12 atoms): from 11 s (147 k-points, light settings) to 39 s (147 k-points, spin-polarised, light settings) on 4 vCPUs (AMD EPYC), summing to 3.0 min.", "r²SCAN single point, 4 runs: from 11 s (12 atoms, 432 k-points) to 25 s (24 atoms, 72 k-points, spin-polarised, light settings) on 16 vCPUs (AMD EPYC), summing to 74 s.", "r²SCAN relaxation, 3 runs (12 atoms, 5 steps): from 20 s to 24 s (both of those: 147 k-points, spin-polarised) on 16 vCPUs (AMD EPYC), summing to 66 s.", "r²SCAN single point with band energies (12 atoms, 200 k-points, bands at 169 k-points): 18 s on 16 vCPUs (AMD EPYC).", "Together these used 55 vCPU-minutes."]}}